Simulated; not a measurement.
{"formula": "Zn3BeSe4", "space_group": "I-42m", "property": "doping limits", "method": {"name": "r²SCAN supercells of the charged native defects, at one k-point, corrected for their size, and set against HSE06's band edges", "program": "VASP 6.6.1, with our DFT code for the band edges and the permittivity, and pydefect 0.10.1 for the correction", "known_error": "Where two crystals' limits differed by 0.75 eV or more, the one with the lower value had reached the higher measured carrier density in 26 of 26 p-type pairs, mostly against three oxides, and 36 of 47 n-type ones, and in wide gaps the limits can be too hopeful by 0.7 eV or more."}, "notes": ["The limits are from vacancies of Zn, Be and Se; interstitial Zn, Be and Se; the antisites Se on Zn, Se on Be, Zn on Se and Be on Se. Net charges are in brackets, with any spin. With its electrons paired, each is taken at its usual charges, or, if it has none, at growing charges of both signs, up to one that is too great for it, and beyond 4 only as far as its ions' full charges lead. Unpaired electrons are tried where one of those states has a level for them. A listed state needn't be the defect's stable one anywhere in the gap, and at a high charge may include carriers that the host traps beside it. The supercell has 48 atoms, and its images lie 10.4 Å apart. There, at one mean-value k-point, away from Γ, VASP relaxed 54 defect structures with PBEsol, and then, with r²SCAN, each defect's best at each charge that it held. A relaxation stops, often at its first step in the second functional, once it is predicted to gain under 4 meV more in the first or 8 meV in the second, and that gain is counted. One that runs out of steps may have up to 50 meV left. The size correction (after Kumagai and Oba) uses a static permittivity of 9.0 to 9.1 by axis.", "A limit is the Fermi level at which the first of these native defects costs nothing, and says nothing of whether a dopant dissolves or is shallow.", "The remaining notes are on the crystal's structure and ground state.", "The gap in r²SCAN is typically 20 to 30% too narrow, by our tests."], "caution": "Some of these results are doubtful; see the notes after them.", "values": {"host_band_gap_eV": 2.98, "p_type_limit_above_valence_band_eV": -0.46, "n_type_limit_below_conduction_band_eV": 0.35, "growth_for_these_limits": "the best for each doping"}, "structure": {"cell": {"a": 5.542, "c": 11.049}, "sites": [["Zn", "2a", 0, 0, 0], ["Zn", "4d", 0, 0.5, 0.25], ["Be", "2b", 0, 0, 0.5], ["Se", "8i", 0.2342, 0.2342, 0.3815]], "relaxed_in": "r²SCAN", "starting_structure": "a calculated one from the Alexandria database"}, "ground_state": {"method": "r²SCAN", "program": "our DFT code", "energy_above_hull_meV_per_atom": 10, "magnetic_order": "none"}, "notes_on_the_results": {"notes": ["Aligned by the mean electrostatic potential, HSE06's valence-band top lies 0.33 eV below r²SCAN's, and its conduction-band bottom 0.18 eV above r²SCAN's, whose gap is 2.47 eV with the supercell's settings. The chemical potentials are bounded by the crystal's competing phases, calculated in our DFT code with r²SCAN at 0 K. Any lower form of its own formula is ignored. These energies put the crystal 10 meV per atom above its competing phases of other formulas, which is within the functional's error, so it is taken as level with them, which narrows the chemical potentials' range or fixes them.", "p-type limit: −0.46 eV, counted from the valence-band top into the gap, and so inside the band. Only with the Fermi level there would interstitial Be (2+) cost nothing. In a gap this wide, the error in that edge leaves it open whether p-type doping is hindered. This is with chemical potentials, counted from the elements at 0 K, of −1.70 eV for Zn, −1.88 eV for Be and 0.00 eV for Se, in equilibrium with elemental Se, solid BeSe from the Materials Project and solid ZnSe from the Materials Project.", "In that growth, with the Fermi level at the valence-band top, the formation energies, in the order in which the donors would pin it, are 0.92 eV for interstitial Be (2+), 0.97 eV for Se on Zn (2+), 1.06 eV for Se on Be (2+), 1.15 eV for interstitial Zn (2+), 1.22 eV for the Se vacancy (2+), 3.26 eV for Be on Se (4+), 1.06 eV for Se on Zn (+, spin 1/2), 1.33 eV for Se on Be (+, spin 1/2), 4.32 eV for Be on Se (3+, spin 1/2), 3.46 eV for Zn on Se (2+), 4.19 eV for Be on Se (2+), 2.91 eV for the Se vacancy (+, spin 1/2), 3.47 eV for interstitial Zn (+, spin 1/2), 4.78 eV for Zn on Se (+, spin 1/2) and 5.88 eV for Be on Se (+, spin 1/2). Where a defect costs more at a greater charge, by these energies it never takes that charge with the Fermi level in the gap. Interstitial Be (2+) has 4 Se at 2.29 Å.", "n-type limit: 0.35 eV, counted from the conduction-band bottom into the gap. With the Fermi level there, the Zn vacancy (2−) costs nothing. This is with chemical potentials, counted from the elements at 0 K, of 0.00 eV for Zn, −0.18 eV for Be and −1.70 eV for Se, in equilibrium with elemental Zn, solid BeSe from the Materials Project and solid ZnSe from the Materials Project.", "In that growth, with the Fermi level at the conduction-band bottom, the formation energies, in the order in which the acceptors would pin it, are −0.70 eV for the Zn vacancy (2−), −0.68 eV for the Be vacancy (2−), 1.21 eV for the Se vacancy (2−), 1.92 eV for the Se vacancy (3−, spin 1/2), 2.09 eV for Zn on Se (2−), 3.14 eV for Zn on Se (3−, spin 1/2), 3.40 eV for Be on Se (3−, spin 1/2), 4.73 eV for Zn on Se (4−), 4.77 eV for Be on Se (4−), 2.74 eV for Be on Se (2−), 1.55 eV for the Be vacancy (−, spin 1/2), 1.61 eV for the Zn vacancy (−, spin 1/2), 1.80 eV for the Se vacancy (−, spin 1/2), 4.16 eV for interstitial Se (2−), 2.33 eV for Zn on Se (−, spin 1/2), 3.01 eV for Be on Se (−, spin 1/2) and 4.47 eV for interstitial Se (−, spin 1/2). Where a defect costs more at a greater charge, by these energies it never takes that charge with the Fermi level in the gap. Around the Zn vacancy (2−), its 4 nearest Se (at first 2.46 Å away) move about 0.05 Å inwards.", "HSE06 often falls short in a gap this wide. DD-RSH-CAM, a hybrid whose exact exchange follows the crystal's screening in r²SCAN, puts the band edges 3.6 eV apart, by our DFT code and without spin–orbit coupling. With its edges in place of HSE06's, the same defects would give a p-type limit of −0.18 eV and an n-type limit of 0.69 eV. In our tests on four oxides and nitrides, published n-type limits lay within about 0.2 eV of DD-RSH-CAM's, and three p-type ones between the two hybrids'.", "Se on Zn (4+), Se on Zn (3+), Se on Be (4+), Se on Be (3+), Zn on Se (4+) and Zn on Se (3+) are left out, since each doesn't hold that charge here, and takes electrons from the valence band or from distant atoms. Whether a defect holds a charge was tested only in PBEsol or r²SCAN, so a state that is left out might be held with the Fermi level between r²SCAN's band edge and HSE06's. The p-type limit lies beyond r²SCAN's own band edge, so such a state could pin the Fermi level sooner. A hole or an electron in a wide orbital that is made of a band's own states is taken to move with that band's edge from r²SCAN to HSE06. The formation energies above include that change, which is 0.33 eV for the Zn vacancy (−, spin 1/2) and 0.33 eV for the Be vacancy (−, spin 1/2)."]}, "run_times": {"this_property": ["Our DFT code, r²SCAN single point (8 atoms, 75 k-points): 7 s on 4 vCPUs (AMD EPYC).", "Our DFT code, HSE06 single point (8 atoms, 75 k-points): 23 s on 16 vCPUs (AMD EPYC).", "Our DFT code, r²SCAN single point with band energies (8 atoms, 147 k-points, bands at 4 k-points): 8 s on 4 vCPUs (AMD EPYC).", "Our DFT code, r²SCAN DFPT Γ-point phonons, permittivity and Born charges with their ground state (8 atoms, 5×5×5 k-mesh, further k-points of its own for the field's response): 26 s on 16 vCPUs (AMD EPYC).", "pydefect, finite-size charge corrections, 86 runs: 2 to 3 s each on 4 vCPUs (AMD EPYC), summing to 2.9 min.", "Our DFT code, r²SCAN DFPT permittivity and Born charges with their ground state (8 atoms, 5×5×5 k-mesh, further k-points of its own for the field's response): 10 s on 16 vCPUs (AMD EPYC).", "Our DFT code, RPA@r²SCAN dielectric matrix at one q-point with its ground state (8 atoms, 4 k-points, 708 empty bands, 150 eV screening cutoff): 11 s on 16 vCPUs (AMD EPYC).", "Our DFT code, DD-RSH-CAM single point (8 atoms, 75 k-points): 39 s on 16 vCPUs (AMD EPYC).", "Its runs, timed or not, include those on the perfect crystal, and any on an element, but not those behind its hull of competing phases."]}}